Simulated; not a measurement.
{"formula": "Bi", "space_group": "R-3m", "property": "the elastic constants, and the bulk, shear and Young's moduli", "method": {"name": "small strains, starting from the crystal as relaxed in AM05", "program": "VASP 6.6.1", "run_in": "AM05", "as_run": ["VASP strained the relaxed crystal, in AM05."], "in_general": "The cell is strained slightly along each independent direction, its atoms are relaxed, and the elastic constants are read from the stresses, in the ground state's own method and magnetic order. The moduli are Hill's means for a dense polycrystal at 0 K. They say how a perfect crystal gives at first, and nothing of when it yields or breaks. Our DFT code, VASP or ABINIT gives the forces and stresses, and our own scripts fit the constants to them. Outside our DFT code they also relax the atoms, and they correct VASP's stress for its cutoff."}, "notes": ["VASP strained the relaxed crystal, in AM05."], "caution": "Some of these results are doubtful; see the notes after them.", "structure": {"cell": {"a": 4.538, "c": 11.681}, "sites": [["Bi", "6c", 0, 0, 0.2356]], "relaxed_in": "AM05", "starting_structure": "a measured one from the Crystallography Open Database"}, "values": {"bulk_modulus_in_GPa": null, "shear_modulus_in_GPa": null, "Young's_modulus_in_GPa": null}, "notes_on_the_results": {"notes": ["Stiffness: no reliable result. The energy jumps in a strained cell, as it does where the electrons end in another state, so the stresses give no reliable elastic constants.", "A linear fit to the stresses all the same gives, in GPa, C₁₁ = 78.4, C₁₂ = 24.6, C₁₃ = 24.2, C₃₃ = 38.8, C₄₄ = 13.3, C₁₄ = −8.9 (atoms relaxed under strains of about 1%, x along a and y in the plane of a and b). Hill's mean of those gives a bulk modulus of 35.8 GPa and a shear modulus of 16.2 GPa. These numbers may be far off, and don't count as results."]}, "run_times": {"this_calculation": ["The learned potential PET-OMat, finite-difference Hessian to precondition DFT's relaxation, 4 runs (2 atoms): 6 to 7 s each on 4 vCPUs (AMD EPYC), summing to 26 s.", "VASP, AM05 relaxation in a fixed cell for the elastic constants, 4 runs (2 atoms, 18×18×18 k-mesh): from 2.9 min (2 steps) to 7.7 min (4 steps) on 16 vCPUs, summing to 19 min.", "Together these used 5.1 vCPU-hours."]}}